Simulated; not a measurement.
{"material": "amorphous Hf₀.₈Si₀.₂O₂ on Si₃Ge", "family": "amorphous insulators on silicon, germanium and other cubic channels", "design": {"channel": "Si3Ge", "host": "Hf", "guest": "Si", "share": 0.2, "nitrogen": 0}, "what": "one cell of amorphous Hf₀.₈Si₀.₂O₂", "formula": "Hf28O70Si7", "method": "Quenched from the melt with the learned potential PET-MAD, which also gave the vibrations, and relaxed with its cell in r²SCAN (our DFT code). The gap with vibrations is from one snapshot, so its difference from the gap at rest is noisy. A gap is at Γ. It passes over one filled level for every 20 anions, and up to as many empty ones that are spread over fewer than ten atoms. The optical permittivity is from r²SCAN in VASP.", "check_against_measurements": {"summary": "This method failed its check, against internal photoemission from one group on 12 channels and photoemission from seven groups on silicon. Between channels, a change in the insulator's conduction edge over the channel's valence edge was 0.68 eV off (root mean square), where 0.5 was allowed and predicting no change gives 0.70. A change of insulator was 0.69 eV off for electrons, against 0.64, and 0.87 for holes, against 0.92. Without silica, both were about twice as far off as predicting no change. Against internal photoemission, the conduction edges of insulators other than silica lay 0.5 eV too low on silicon, on average, and 0.5 eV too high on germanium. Barriers for holes were 0.7 eV too high on average, and Al₂O₃'s and HfO₂'s on silicon 0.9 to 2.3 eV too high. Nine of the alloy channels weren't compared, SiGe among them. The channel's gap, which the barrier for electrons subtracts, is unchecked, as are the density, the permittivity and the bonds.", "properties": {}}, "caveats": ["By our own rule, a cell is partly crystallised if its cations' strongest Bragg peak is over half a perfect crystal's. Glassy ones have 0.15 to 0.4 of it, and some lie between.", "The hybrid's gaps of these glasses can miss those of real films by about 2 eV either way. Silica's is 9.9 eV against a measured 8.9 (Afanas'ev and Stesmans, 2000)."], "quench_ps": 13.8, "partly_crystallised": false, "density_g_cm3": 7.888, "optical_permittivity_zz": 3.809, "gap_ev": {"r2scan": 4.532, "hse06": 5.609, "dielectric_dependent_pbe0": 6.488, "dielectric_dependent_pbe0_with_vibrations": 6.278}, "cations": {"Hf": {"anions_around": 6.536, "median_bond_angstrom": 2.117}, "Si": {"anions_around": 4.143, "median_bond_angstrom": 1.632}}, "largest_force_left_ev_angstrom": 0.047, "structure_from_learned_potential": {"lattice_angstrom": [[11.072, 0.0, 0.0], [0.0, 11.072, 0.0], [0.0, 0.0, 11.072]], "sites_fractional": [["O", 0.5026, 0.9572, 0.4632], ["Hf", 0.0994, 0.0844, 0.4327], ["Hf", 0.2607, 0.2903, 0.2811], ["O", 0.337, 0.6621, 0.3845], ["Hf", 0.5299, 0.3135, 0.4467], ["Hf", 0.5793, 0.8365, 0.583], ["O", 0.5855, 0.2743, 0.0799], ["O", 0.116, 0.3112, 0.6718], ["O", 0.7674, 0.1336, 0.9866], ["O", 0.1066, 0.0506, 0.6207], ["O", 0.1428, 0.2701, 0.439], ["O", 0.314, 0.0333, 0.7262], ["O", 0.7825, 0.8131, 0.0653], ["Si", 0.9627, 0.3204, 0.1285], ["O", 0.4949, 0.2465, 0.6205], ["Si", 0.108, 0.7002, 0.7456], ["Hf", 0.9987, 0.6438, 0.5147], ["Hf", 0.1753, 0.1737, 0.7668], ["Hf", 0.1662, 0.0796, 0.0925], ["Hf", 0.2427, 0.8941, 0.6288], ["O", 0.5566, 0.6728, 0.4924], ["O", 0.1087, 0.9004, 0.1414], ["O", 0.956, 0.8455, 0.5557], ["O", 0.7135, 0.833, 0.4661], ["O", 0.1883, 0.7085, 0.6172], ["Hf", 0.4709, 0.4058, 0.7096], ["Hf", 0.3884, 0.6265, 0.5481], ["O", 0.635, 0.6511, 0.9738], ["O", 0.5285, 0.0299, 0.1892], ["Si", 0.7027, 0.1174, 0.6411], ["O", 0.6939, 0.2056, 0.5209], ["O", 0.3453, 0.261, 0.7923], ["O", 0.7963, 0.0092, 0.2432], ["O", 0.9224, 0.1266, 0.4225], ["O", 0.9774, 0.0441, 0.0512], ["Hf", 0.9198, 0.8793, 0.1614], ["O", 0.6381, 0.2331, 0.3005], ["Hf", 0.8118, 0.613, 0.0604], ["Hf", 0.7715, 0.5804, 0.7282], ["O", 0.1126, 0.4994, 0.5175], ["O", 0.8532, 0.789, 0.3126], ["O", 0.9341, 0.2751, 0.9893], ["O", 0.5961, 0.0134, 0.6664], ["Hf", 0.4078, 0.2892, 0.9808], ["Hf", 0.4717, 0.1187, 0.761], ["O", 0.9308, 0.3524, 0.5169], ["O", 0.7378, 0.4411, 0.05], ["O", 0.4006, 0.7983, 0.6327], ["O", 0.297, 0.4391, 0.9433], ["Hf", 0.9514, 0.9547, 0.7103], ["O", 0.6748, 0.7553, 0.722], ["O", 0.2422, 0.9414, 0.454], ["O", 0.3222, 0.226, 0.1277], ["O", 0.0854, 0.256, 0.1782], ["O", 0.0948, 0.7082, 0.3751], ["Hf", 0.7101, 0.8144, 0.8936], ["O", 0.4055, 0.6463, 0.9093], ["Hf", 0.6809, 0.1252, 0.161], ["Hf", 0.6234, 0.4168, 0.1997], ["O", 0.294, 0.979, 0.0187], ["O", 0.9669, 0.6959, 0.1272], ["O", 0.6958, 0.5948, 0.2194], ["Hf", 0.4081, 0.0264, 0.3426], ["O", 0.9171, 0.5659, 0.358], ["O", 0.4349, 0.4499, 0.5262], ["O", 0.17, 0.1759, 0.9404], ["O", 0.8472, 0.2816, 0.2169], ["O", 0.5545, 0.8918, 0.935], ["O", 0.8164, 0.6115, 0.5521], ["O", 0.0258, 0.9425, 0.3408], ["Hf", 0.3539, 0.5803, 0.2302], ["Si", 0.5011, 0.6325, 0.0186], ["Hf", 0.741, 0.654, 0.3894], ["O", 0.8171, 0.0308, 0.6072], ["O", 0.21, 0.4638, 0.252], ["O", 0.2116, 0.6796, 0.178], ["O", 0.3365, 0.5327, 0.7209], ["O", 0.3924, 0.205, 0.3905], ["O", 0.4475, 0.409, 0.2911], ["O", 0.215, 0.0948, 0.2845], ["O", 0.6831, 0.4279, 0.3901], ["O", 0.3538, 0.8882, 0.2429], ["O", 0.6862, 0.1911, 0.765], ["Hf", 0.8164, 0.2817, 0.4033], ["Hf", 0.8542, 0.9394, 0.4243], ["Hf", 0.4432, 0.9123, 0.0719], ["Si", 0.9147, 0.1307, 0.952], ["O", 0.8441, 0.9196, 0.8408], ["O", 0.8021, 0.4203, 0.8031], ["O", 0.1728, 0.6345, 0.8574], ["O", 0.9751, 0.1151, 0.8164], ["O", 0.1052, 0.8496, 0.7647], ["O", 0.8329, 0.6577, 0.8868], ["Hf", 0.1875, 0.8348, 0.2869], ["Hf", 0.057, 0.5828, 0.2365], ["O", 0.5439, 0.3678, 0.8737], ["O", 0.9841, 0.6385, 0.705], ["Hf", 0.7149, 0.3164, 0.9124], ["O", 0.4828, 0.5062, 0.0954], ["Si", 0.2977, 0.5582, 0.8628], ["Si", 0.0753, 0.3617, 0.5412], ["O", 0.9671, 0.4668, 0.1224], ["O", 0.4756, 0.1263, 0.9338], ["O", 0.4537, 0.7258, 0.1223], ["O", 0.6064, 0.5145, 0.6909]]}, "structure_after_r2scan": {"lattice_angstrom": [[10.638, -0.061, 0.172], [-0.061, 10.813, 0.325], [0.172, 0.325, 11.568]], "sites_fractional": [["O", 0.5291, 0.9875, 0.4696], ["Hf", 0.1046, 0.0809, 0.4461], ["Hf", 0.2688, 0.2968, 0.282], ["O", 0.33, 0.6705, 0.3886], ["Hf", 0.5358, 0.3166, 0.4464], ["Hf", 0.6038, 0.8482, 0.5687], ["O", 0.5846, 0.2774, 0.0853], ["O", 0.1579, 0.2956, 0.6788], ["O", 0.7722, 0.1468, 0.9827], ["O", 0.1128, 0.0532, 0.6246], ["O", 0.166, 0.2661, 0.4472], ["O", 0.3116, 0.004, 0.7569], ["O", 0.7653, 0.8144, 0.0427], ["Si", 0.9722, 0.3262, 0.121], ["O", 0.5159, 0.2219, 0.6065], ["Si", 0.0934, 0.6892, 0.7186], ["Hf", 0.9944, 0.5613, 0.493], ["Hf", 0.1883, 0.1525, 0.7857], ["Hf", 0.163, 0.0805, 0.1178], ["Hf", 0.2503, 0.891, 0.6343], ["O", 0.5566, 0.6648, 0.491], ["O", 0.0825, 0.9178, 0.2047], ["O", 0.8176, 0.9188, 0.5704], ["O", 0.689, 0.8311, 0.4117], ["O", 0.2027, 0.7058, 0.6126], ["Hf", 0.485, 0.3751, 0.7102], ["Hf", 0.3787, 0.6172, 0.5523], ["O", 0.6216, 0.649, 0.9573], ["O", 0.5413, 0.0297, 0.1978], ["Si", 0.6716, 0.1646, 0.6444], ["O", 0.7106, 0.244, 0.5143], ["O", 0.37, 0.228, 0.8002], ["O", 0.8076, 0.0075, 0.2313], ["O", 0.9263, 0.1312, 0.4101], ["O", 0.9838, 0.0368, 0.0453], ["Hf", 0.9057, 0.8731, 0.1399], ["O", 0.6451, 0.2422, 0.3013], ["Hf", 0.8104, 0.6171, 0.0374], ["Hf", 0.7791, 0.5785, 0.7164], ["O", 0.1706, 0.4898, 0.5293], ["O", 0.8671, 0.7756, 0.2971], ["O", 0.963, 0.2763, 0.9922], ["O", 0.6107, 0.0154, 0.6782], ["Hf", 0.3791, 0.2786, 0.9779], ["Hf", 0.4854, 0.0631, 0.8096], ["O", 0.9668, 0.3646, 0.5316], ["O", 0.7352, 0.4455, 0.0466], ["O", 0.4175, 0.8006, 0.6231], ["O", 0.2676, 0.4252, 0.935], ["Hf", 0.9203, 0.9954, 0.695], ["O", 0.6737, 0.7427, 0.7127], ["O", 0.2666, 0.9451, 0.4648], ["O", 0.3282, 0.2205, 0.1411], ["O", 0.091, 0.2614, 0.1838], ["O", 0.0755, 0.6742, 0.3753], ["Hf", 0.6997, 0.8141, 0.871], ["O", 0.3753, 0.6464, 0.9162], ["Hf", 0.69, 0.143, 0.1665], ["Hf", 0.6163, 0.4244, 0.1943], ["O", 0.2746, 0.9613, 0.0458], ["O", 0.9675, 0.7021, 0.1015], ["O", 0.6937, 0.6023, 0.2044], ["Hf", 0.4202, 0.0267, 0.3482], ["O", 0.9333, 0.4839, 0.3408], ["O", 0.4331, 0.4373, 0.5379], ["O", 0.2026, 0.1752, 0.9564], ["O", 0.8495, 0.2826, 0.2064], ["O", 0.532, 0.9002, 0.9073], ["O", 0.812, 0.6061, 0.5224], ["O", 0.0363, 0.9076, 0.429], ["Hf", 0.3549, 0.5996, 0.2353], ["Si", 0.4829, 0.6348, 0.0104], ["Hf", 0.7135, 0.6483, 0.3787], ["O", 0.8209, 0.1416, 0.6702], ["O", 0.2093, 0.4733, 0.2406], ["O", 0.2072, 0.7015, 0.1896], ["O", 0.3556, 0.5236, 0.728], ["O", 0.4012, 0.2057, 0.3848], ["O", 0.4411, 0.4229, 0.2982], ["O", 0.2126, 0.0954, 0.2978], ["O", 0.6817, 0.4438, 0.3756], ["O", 0.355, 0.8903, 0.2527], ["O", 0.6271, 0.2168, 0.7782], ["Hf", 0.8399, 0.3093, 0.3908], ["Hf", 0.8508, 0.9321, 0.396], ["Hf", 0.4443, 0.9304, 0.0777], ["Si", 0.9257, 0.1385, 0.9532], ["O", 0.8316, 0.9353, 0.8335], ["O", 0.8067, 0.426, 0.8184], ["O", 0.1539, 0.6187, 0.8291], ["O", 0.9979, 0.1179, 0.8295], ["O", 0.0734, 0.8378, 0.7283], ["O", 0.8353, 0.6658, 0.8682], ["Hf", 0.1872, 0.8262, 0.3251], ["Hf", 0.0529, 0.587, 0.2189], ["O", 0.5195, 0.3889, 0.8885], ["O", 0.9776, 0.6131, 0.6686], ["Hf", 0.694, 0.3258, 0.9187], ["O", 0.4661, 0.5108, 0.0986], ["Si", 0.2862, 0.5484, 0.8535], ["Si", 0.1201, 0.3495, 0.5543], ["O", 0.9749, 0.475, 0.1032], ["O", 0.4737, 0.1064, 0.9741], ["O", 0.452, 0.7361, 0.1077], ["O", 0.63, 0.48, 0.6745]]}, "run_times": ["r²SCAN and HSE06 on the channel's crystal in our DFT code (8 atoms): 120 s on 16 vCPUs (Intel Xeon).", "melt, quench and vibrations of the glass with PET-MAD, 6 runs (105 atoms): 2,193 to 2,435 s each on 4 vCPUs (AMD EPYC).", "r²SCAN relaxation of the glass in our DFT code, 6 runs (105 atoms): 224 to 977 s each on 16 vCPUs (AMD EPYC, Intel Xeon).", "levels of the glass in our DFT code, once with HSE06 and twice with dielectric-dependent PBE0, 6 runs (105 atoms): 405 to 776 s each on 16 vCPUs (AMD EPYC, Intel Xeon).", "melt and quench of the insulator on the channel with PET-MAD, 10 runs (224 atoms): 981 to 1,830 s each on 16 vCPUs (AMD EPYC).", "r²SCAN relaxation of the stack in our DFT code, 10 runs (224 atoms): 171 to 365 s each on 16 vCPUs (AMD EPYC, Intel Xeon)."]}